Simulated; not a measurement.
{"film": "amorphous Si₂N₂O", "guest": "Rh", "method": "Plane-wave PAW DFT in our DFT code, at Γ, in fixed periodic cells with one added atom of the guest. Many starts were proposed by a learned potential, and r²SCAN found every structure here, with a cutoff of 330 eV, coarse grids and a held total spin. Energies are single points at those structures, with a free spin and the program's search for lower electronic states, in r²SCAN, r²SCAN+rVV10 and PBEsol at 570 eV, and in HSE06 and DD-PBE0 at 510 eV. (The cutoffs are smooth, and the program's warnings quote their upper ends, 10% higher.) Another method may prefer another site, spin or path than r²SCAN's. DD-PBE0 is PBE0 with 1/ε∞ of exact exchange, here 0.3. A full shell with a wide gap was tested for a magnetic state only in r²SCAN. There is no spin–orbit coupling, and no thermal or zero-point term. A cell's highest filled and lowest empty Kohn–Sham levels are given where they lie at the guest, shifted for its images, which can put them outside the gap.", "cells": "The film is modelled by 6 periodic cells, with no surface, which were chosen from 32 for a low energy, a wide gap and few dangling bonds. First the learned potential PET-MAD-S 1.6 quenched 1 from the melt at a median rate of about 60 K/ps, with springs to keep hot anions from pairing; learned NEP potentials quenched 5 from the melt at a median rate of about 4 K/ps and a chosen density, with springs against gas molecules, and the learned PET-MAD-S 1.6 annealed those. r²SCAN, in an earlier build of our DFT code, then aged each by keeping whichever of over 100 local disturbances lowered it, and r²SCAN+rVV10 relaxed it to zero stress. This record uses 3 of them.", "check_against_measurements": "We found no measured energy of solution or charge level to check these against. Ten ions' bonds in silica, two silicate glasses and As₂Se₃ were a mean of 3.7% from those in X-ray absorption, and mostly too long, which missed our mark of 3%. The measured ions have compensating charges nearby, which these lack, and six are in a glass of another composition.", "known_errors": "Cells scatter by a median 0.14 eV, and in 10 trials another seed's first search moved the stablest energy by a mean of 0.15 eV (each about 6% of a typical one), and at worst by 0.65 eV. In cells four times as large, 9 energies at charge +1 moved by a mean of 0.02 eV (about 1%), 16 at +2 by 0.10 eV (2%), and 10 at higher charges by 0.25 eV (5%), and at worst by 0.53 eV. About a tenth of charged sites have a potential that is centred away from the guest, and can be further off. VASP's r²SCAN, at the same structures, differed from 21 energies of solution by a mean of 0.04 eV (1.5%). A search twice as hard found a site over 0.1 eV lower for 16 of 81 charges, and ended that much higher for 3. Real films have rarer and deeper sites, and other defects, than a few small cells do, and their density may differ.", "film_alone": {"atoms_in_a_cell": {"N": 44, "O": 22, "Si": 44}, "density_g_per_cm3": 2.84, "r²SCAN_permittivity_at_Γ_as_a_median_of_three_cells": {"static": 6.3, "optical": 3.3}, "gap_at_Γ_eV": {"r²SCAN": 3.74, "r²SCAN+rVV10": 3.68, "PBEsol": 3.19, "HSE06": 4.68, "DD-PBE0": 5.89}, "flaws_summed_over_these_cells": {"O with 3 bonds": 1, "Si with 5 bonds": 1, "N with 4 bonds": 1, "N with 2 bonds": 1}}, "definitions": "An energy of solution is that of moving one atom from its own crystal (fcc Rh, relaxed in each semilocal method on a dense mesh), or from the vacuum, to the lowest site found in a cell. Any electrons go to or from the middle of that method's gap. A real contact sets another Fermi level, and each eV higher adds the charge × 1 eV, so a negative energy needn't mean that the metal dissolves. A charge is the whole cell's, and needn't be the guest's oxidation state. Its images are corrected by Kumagai and Oba's scheme. Charges from −1 to +3 were tried. A learned potential relaxed over 100 starts in a cell, in its voids and its bonds, and at each charge r²SCAN relaxed the lowest few and some others. In cell 3 r²SCAN also started from low sites found there for Ir. In cell 1 r²SCAN also started from low sites found there for Sr. The guest replaces no atom, so a slow reaction with the film could end lower. A charge has values only if r²SCAN leaves no loose electron, hole or spin in the film in at least half of the cells, though the film's own bonds may take up or give a pair of electrons. A level under 0 or over the gap lies in a band. Two of the film's atoms count as bonded up to 0.33 Å over their covalent radii's sum, unless both are Si, Ge, B or P and they share two or more N, O or C neighbours. A bond is listed as broken or made only if their distance also changes by over 0.5 Å, and a metal's contacts with metals, Si or Ge aren't listed.", "stablest_charge_at_mid-gap": {"r²SCAN": "−1", "r²SCAN+rVV10": "−1", "PBEsol": "−1", "HSE06": "0", "DD-PBE0": "0"}, "its_mean_energy_of_solution_eV": {"from_its_crystal": {"r²SCAN": 1.39, "r²SCAN+rVV10": 1.36, "PBEsol": 1.41}, "from_the_free_atom": {"r²SCAN": -4.02, "r²SCAN+rVV10": -4.43, "PBEsol": -5.27, "HSE06": -3.13, "DD-PBE0": -3.01}}, "references'_moments_μB": {"the_free_atom": 3.0}, "mean_charge_levels_over_the_valence_edge_eV": {"r²SCAN": {"+3/+2": -1.18, "+2/+1": 0.04, "+1/0": 0.41, "0/−1": 1.66}, "r²SCAN+rVV10": {"+3/+2": -1.17, "+2/+1": 0.06, "+1/0": 0.41, "0/−1": 1.65}, "PBEsol": {"+3/+2": -0.83, "+2/+1": -0.15, "+1/0": 0.13, "0/−1": 1.25}, "HSE06": {"+3/+2": -0.67, "+2/+1": 0.71, "+1/0": 1.13, "0/−1": 2.35}, "DD-PBE0": {"+3/+2": -0.14, "+2/+1": 1.36, "+1/0": 1.82, "0/−1": 3.06}}, "methods_agree_on": {"the_stablest_charge": false, "the_sign_from_its_crystal": true, "the_sign_from_the_free_atom": true}, "by_charge": {"−1": {"mean_from_its_crystal_eV": {"r²SCAN": 1.39, "r²SCAN+rVV10": 1.36, "PBEsol": 1.41}, "mean_from_the_free_atom_eV": {"r²SCAN": -4.02, "r²SCAN+rVV10": -4.43, "PBEsol": -5.27, "HSE06": -3.12, "DD-PBE0": -2.89}, "r²SCAN_lowest_sites": {"cell 1": {"from_its_crystal_eV": 1.51, "the_same_in_VASP_6.6.1_eV": 1.5, "charge_correction_in_that_eV": 0.27, "film's_bonds_changed": "none", "neighbours_Å": "N 2.11, N 2.17, Si 2.17, Si 2.26, O 2.67", "guest's_Bader_charge_e": -0.73, "cell's_moment_μB": 0, "highest_filled_level": {"over_the_film's_valence_edge_eV": 1.79, "share_on_the_guest": 0.72}, "atoms_within_3.6_Å_of_the_guest_xyz": "N -1.40 -1.29 -0.91; N 1.69 1.35 -0.12; Si 0.77 0.74 -1.89; Si -2.19 0.46 -0.34; O -0.35 0.10 2.65; N 2.20 -0.34 1.88; Si -0.55 -1.57 -2.43; N -2.15 1.78 0.99; Si 1.16 0.65 2.81; N -0.26 -0.03 -3.10; Si 3.02 0.60 0.64; Si 1.15 2.94 -0.53; N 0.45 2.45 -2.03; Si -1.76 -2.80 -0.18; O 2.23 0.13 -2.51; N 0.96 -2.37 -2.20; O -0.50 -3.29 0.74; N -3.38 -0.37 0.74"}, "cell 2": {"from_its_crystal_eV": 2.17, "charge_correction_in_that_eV": 0.28, "film's_bonds_changed": {"broken": {"Si–N": 1}}, "neighbours_Å": "N 2.16, Si 2.18, N 2.21, Si 2.34", "guest's_Bader_charge_e": -0.66, "cell's_moment_μB": 0, "highest_filled_level": {"over_the_film's_valence_edge_eV": 1.92, "share_on_the_guest": 0.74}, "atoms_within_3.6_Å_of_the_guest_xyz": "N 1.26 -1.35 1.12; Si 2.01 0.38 -0.76; N -1.07 1.16 -1.55; Si -1.28 -0.74 -1.82; O -1.36 1.14 2.10; O -0.83 -2.30 -1.48; Si 0.16 -2.11 2.11; N 1.67 0.77 -2.46; Si 0.25 1.80 -2.50; N 2.54 1.83 0.17; O -1.17 -1.33 2.70; N -2.93 -0.47 -1.31; Si -2.79 1.24 -1.27; O 0.50 3.07 1.19; N 3.27 -0.81 -0.51; Si 2.75 -2.02 0.61; Si -0.76 2.67 2.10; Si 1.45 3.19 -0.13; Si -1.45 -3.20 -0.33"}, "cell 3": {"from_its_crystal_eV": 0.48, "charge_correction_in_that_eV": 0.35, "film's_bonds_changed": {"broken": {"Si–N": 4, "Si–O": 2}, "made": {"Si–N": 3, "Si–O": 2}}, "neighbours_Å": "N 1.94, N 2.16, Si 2.21, O 2.29, Si 2.29", "guest's_Bader_charge_e": -0.63, "cell's_moment_μB": 0, "highest_filled_level": {"over_the_film's_valence_edge_eV": 1.04, "share_on_the_guest": 0.45}, "lowest_empty_level": {"over_the_film's_valence_edge_eV": 3.57, "share_on_the_guest": 0.31}, "atoms_within_3.6_Å_of_the_guest_xyz": "N 1.80 0.64 -0.34; N -1.38 -1.62 0.37; Si -1.46 1.62 0.38; O 0.56 -1.08 -1.94; Si -0.26 0.47 2.23; Si 1.38 1.35 -1.83; Si -0.24 -2.32 1.39; N -1.91 0.91 1.89; N 0.32 -1.18 2.62; Si 0.95 -2.50 -1.34; N 1.09 -2.81 0.34; Si -1.87 -2.13 -1.12; Si 2.65 1.24 0.96; O -0.67 3.05 0.68; N 0.20 1.06 -3.07; O 0.98 2.87 -1.39; N -2.00 -1.15 -2.55; Si 0.80 3.43 0.10; Si -0.64 -0.39 -3.47; O -2.74 2.23 -0.48"}}}, "0": {"mean_from_its_crystal_eV": {"r²SCAN": 1.6, "r²SCAN+rVV10": 1.55, "PBEsol": 1.75}, "mean_from_the_free_atom_eV": {"r²SCAN": -3.81, "r²SCAN+rVV10": -4.24, "PBEsol": -4.92, "HSE06": -3.13, "DD-PBE0": -3.01}, "r²SCAN_lowest_sites": {"cell 1": {"from_its_crystal_eV": 1.83, "the_same_in_VASP_6.6.1_eV": 1.82, "film's_bonds_changed": "none", "neighbours_Å": "N 2.18, N 2.20, Si 2.23, Si 2.42, N 2.51, O 2.59", "guest's_Bader_charge_e": -0.18, "cell's_moment_μB": 1.0, "guest's_Hirshfeld_moment_μB": 0.78, "highest_filled_level": {"over_the_film's_valence_edge_eV": 0.66, "share_on_the_guest": 0.67}, "lowest_empty_level": {"over_the_film's_valence_edge_eV": 2.02, "share_on_the_guest": 0.7}, "atoms_within_3.6_Å_of_the_guest_xyz": "N -1.44 -1.31 -0.99; N 1.79 1.25 -0.23; Si 0.85 0.67 -1.95; Si -2.35 0.23 -0.54; N -1.88 1.46 0.78; O -0.27 -0.07 2.58; N 2.25 -0.47 1.79; Si 1.22 0.52 2.73; Si -0.54 -1.65 -2.52; N -0.23 -0.10 -3.13; Si 1.24 2.86 -0.62; Si 3.10 0.47 0.57; N 0.49 2.36 -2.10; Si -1.76 -2.86 -0.26; N 0.95 -2.42 -2.18; O -0.46 -3.31 0.61; O 2.27 0.02 -2.57; N -3.46 -0.49 0.63; Si -1.43 3.16 0.78"}, "cell 2": {"from_its_crystal_eV": 1.72, "film's_bonds_changed": {"broken": {"Si–N": 1}}, "neighbours_Å": "N 2.11, Si 2.19, N 2.34, O 2.41, O 2.65", "guest's_Bader_charge_e": -0.12, "cell's_moment_μB": 1.0, "guest's_Hirshfeld_moment_μB": 0.85, "highest_filled_level": {"over_the_film's_valence_edge_eV": 0.94, "share_on_the_guest": 0.63}, "lowest_empty_level": {"over_the_film's_valence_edge_eV": 2.62, "share_on_the_guest": 0.73}, "atoms_within_3.6_Å_of_the_guest_xyz": "N 1.24 -1.33 1.06; Si 1.96 0.41 -0.88; N -1.19 1.03 -1.73; O -0.86 -1.79 -1.35; O -1.44 1.15 1.91; Si -1.66 -0.63 -2.21; Si 0.10 -2.09 1.99; N 1.54 0.72 -2.57; N 2.45 1.87 0.01; O -1.24 -1.31 2.56; Si 0.15 1.78 -2.66; O 0.39 3.04 1.00; N 3.19 -0.79 -0.66; Si 2.69 -2.01 0.46; Si -1.54 -2.99 -0.48; Si -0.86 2.69 1.94; Si 1.36 3.21 -0.29; N -0.74 -3.27 1.00; Si -2.95 1.31 -1.43"}, "cell 3": {"from_its_crystal_eV": 1.24, "film's_bonds_changed": {"broken": {"Si–N": 4, "Si–O": 2}, "made": {"Si–N": 3, "Si–O": 1}}, "neighbours_Å": "N 1.88, N 2.06, Si 2.27, Si 2.31, O 2.31", "guest's_Bader_charge_e": -0.36, "cell's_moment_μB": 1.0, "guest's_Hirshfeld_moment_μB": 0.5, "highest_filled_level": {"over_the_film's_valence_edge_eV": -0.26, "share_on_the_guest": 0.37}, "lowest_empty_level": {"over_the_film's_valence_edge_eV": 0.84, "share_on_the_guest": 0.45}, "atoms_within_3.6_Å_of_the_guest_xyz": "N 1.72 0.69 -0.32; N -1.23 -1.62 0.29; Si -1.42 1.73 0.40; Si -0.21 0.45 2.25; O 0.66 -1.08 -1.94; Si 1.42 1.34 -1.90; Si -0.15 -2.36 1.37; N -1.85 0.91 1.85; N 0.38 -1.19 2.59; Si -1.77 -2.16 -1.20; Si 1.04 -2.50 -1.37; N 1.18 -2.81 0.31; Si 2.70 1.23 0.96; O -0.57 3.09 0.70; N 0.24 1.05 -3.11; O 1.02 2.85 -1.43; N -1.93 -1.16 -2.60; O -2.67 2.27 -0.49; Si 0.89 3.45 0.06"}}}, "+1": {"mean_from_its_crystal_eV": {"r²SCAN": 3.06, "r²SCAN+rVV10": 2.98, "PBEsol": 3.22}, "mean_from_the_free_atom_eV": {"r²SCAN": -2.35, "r²SCAN+rVV10": -2.81, "PBEsol": -3.45, "HSE06": -1.92, "DD-PBE0": -1.88}, "r²SCAN_lowest_sites": {"cell 1": {"from_its_crystal_eV": 3.02, "the_same_in_VASP_6.6.1_eV": 3.04, "charge_correction_in_that_eV": 0.25, "film's_bonds_changed": "none", "neighbours_Å": "N 2.21, N 2.28, N 2.38, Si 2.46, N 2.65", "guest's_Bader_charge_e": 0.45, "cell's_moment_μB": 2.0, "guest's_Hirshfeld_moment_μB": 1.56, "highest_filled_level": {"over_the_film's_valence_edge_eV": -0.24, "share_on_the_guest": 0.45}, "lowest_empty_level": {"over_the_film's_valence_edge_eV": 1.26, "share_on_the_guest": 0.76}, "atoms_within_3.6_Å_of_the_guest_xyz": "N -1.93 -0.51 -0.95; N 1.28 1.85 -0.36; N 1.64 0.19 1.72; Si 0.49 1.37 -1.98; N 0.44 -1.65 -2.03; O -0.96 -2.47 0.63; O -0.82 0.63 2.59; Si -1.06 -0.91 -2.49; Si 2.59 1.13 0.54; Si 0.67 1.20 2.75; Si -2.30 -2.09 -0.23; Si -2.96 0.93 -0.49; N -0.68 0.61 -3.08; O 1.86 0.69 -2.63; N -2.48 2.10 0.78; Si 2.02 -1.39 2.50; Si 1.90 -0.90 -2.81; Si -0.98 -2.58 2.30"}, "cell 2": {"from_its_crystal_eV": 2.91, "charge_correction_in_that_eV": 0.24, "film's_bonds_changed": {"broken": {"Si–N": 1}}, "neighbours_Å": "N 1.98, Si 2.23, N 2.37, O 2.43, O 2.60", "guest's_Bader_charge_e": 0.23, "cell's_moment_μB": 2.0, "guest's_Hirshfeld_moment_μB": 1.38, "lowest_empty_level": {"over_the_film's_valence_edge_eV": 0.41, "share_on_the_guest": 0.56}, "atoms_within_3.6_Å_of_the_guest_xyz": "N 1.11 -1.39 0.88; Si 1.95 0.40 -1.02; N -1.24 0.97 -1.77; O -0.93 -1.77 -1.37; O -1.51 1.11 1.80; Si -0.02 -2.16 1.90; Si -1.75 -0.68 -2.30; N 2.35 1.83 -0.09; O -1.33 -1.33 2.43; O 0.28 2.96 0.87; N 1.45 0.67 -2.67; Si 0.06 1.74 -2.76; N 3.13 -0.82 -0.77; Si 2.66 -2.06 0.34; Si -0.95 2.66 1.86; Si 1.26 3.19 -0.40; Si -1.63 -3.02 -0.57; N -0.82 -3.33 0.90; Si -1.97 0.04 2.98"}, "cell 3": {"from_its_crystal_eV": 3.25, "charge_correction_in_that_eV": 0.26, "film's_bonds_changed": "none", "neighbours_Å": "N 2.02, O 2.17, N 2.18, N 2.35", "guest's_Bader_charge_e": 0.36, "cell's_moment_μB": 0, "highest_filled_level": {"over_the_film's_valence_edge_eV": -0.11, "share_on_the_guest": 0.77}, "lowest_empty_level": {"over_the_film's_valence_edge_eV": 2.12, "share_on_the_guest": 0.57}, "atoms_within_3.6_Å_of_the_guest_xyz": "N 0.84 0.84 -1.64; O -0.45 -0.94 1.90; N 0.28 2.07 0.63; N -0.23 -1.74 -1.56; Si 2.36 0.01 -1.05; Si 0.19 2.39 -1.01; Si 0.20 -0.42 -2.68; Si -1.91 -1.99 -1.13; Si -0.01 0.16 3.07; N 1.40 -2.69 0.54; O 1.50 0.55 2.69; N 3.10 -0.16 0.47; Si 1.17 -2.73 -1.15; N -2.81 -0.52 -1.41; O 2.34 -1.62 -1.51; Si -0.82 2.66 1.77; Si -1.40 -2.29 1.98; O -1.37 2.63 -1.53; O -0.99 1.44 2.88; N -2.07 -2.77 0.42"}}}, "+2": {"mean_from_its_crystal_eV": {"r²SCAN": 4.89, "r²SCAN+rVV10": 4.76, "PBEsol": 4.96}, "mean_from_the_free_atom_eV": {"r²SCAN": -0.52, "r²SCAN+rVV10": -1.03, "PBEsol": -1.71, "HSE06": -0.29, "DD-PBE0": -0.29}, "r²SCAN_lowest_sites": {"cell 1": {"from_its_crystal_eV": 5.0, "the_same_in_VASP_6.6.1_eV": 5.05, "charge_correction_in_that_eV": 1.01, "film's_bonds_changed": "none", "neighbours_Å": "N 2.15, N 2.18, N 2.22, O 2.27, O 2.64", "guest's_Bader_charge_e": 0.82, "cell's_moment_μB": 1.0, "guest's_Hirshfeld_moment_μB": 0.83, "lowest_empty_level": {"over_the_film's_valence_edge_eV": 0.22, "share_on_the_guest": 0.73}, "atoms_within_3.6_Å_of_the_guest_xyz": "N -1.80 -0.27 -1.15; N 1.59 0.32 1.46; N 1.10 1.83 -0.61; O -0.87 -2.05 0.46; O -0.83 0.83 2.37; N 0.51 -1.48 -2.26; Si 2.55 1.25 0.25; Si 0.59 1.58 -2.33; Si -2.26 -1.84 -0.44; Si 0.67 1.37 2.52; Si -0.98 -0.75 -2.72; Si -2.93 1.13 -0.71; Si 2.05 -1.25 2.29; Si -0.95 -2.35 2.13; N -0.60 0.78 -3.31; N -2.52 2.30 0.58; O 1.96 0.85 -2.87; N 0.69 -2.27 2.68"}, "cell 2": {"from_its_crystal_eV": 4.46, "charge_correction_in_that_eV": 0.96, "film's_bonds_changed": {"broken": {"Si–O": 1}}, "neighbours_Å": "O 2.06, O 2.17, N 2.18, N 2.41", "guest's_Bader_charge_e": 0.98, "cell's_moment_μB": 1.0, "guest's_Hirshfeld_moment_μB": 0.89, "highest_filled_level": {"over_the_film's_valence_edge_eV": -1.26, "share_on_the_guest": 0.55}, "lowest_empty_level": {"over_the_film's_valence_edge_eV": 0.27, "share_on_the_guest": 0.81}, "atoms_within_3.6_Å_of_the_guest_xyz": "O 1.19 0.44 -1.62; O 1.53 -0.97 1.19; N -1.76 0.94 -0.88; N -1.54 -0.39 1.81; Si -2.63 0.11 0.48; N -2.44 -1.51 -0.10; Si -1.63 2.63 -0.48; N -0.38 -2.89 1.26; Si -1.92 -2.17 1.35; Si 0.75 -2.06 2.36; Si 1.65 -0.53 -2.83; N -0.14 3.38 -0.01; O 1.69 -2.01 -2.14; Si -2.29 0.65 -2.57; Si 3.27 -0.91 1.12"}, "cell 3": {"from_its_crystal_eV": 5.19, "charge_correction_in_that_eV": 1.07, "film's_bonds_changed": "none", "neighbours_Å": "N 2.03, O 2.12, N 2.13, N 2.42", "guest's_Bader_charge_e": 0.79, "cell's_moment_μB": 1.0, "guest's_Hirshfeld_moment_μB": 0.85, "highest_filled_level": {"over_the_film's_valence_edge_eV": -1.7, "share_on_the_guest": 0.46}, "lowest_empty_level": {"over_the_film's_valence_edge_eV": -0.63, "share_on_the_guest": 0.76}, "atoms_within_3.6_Å_of_the_guest_xyz": "N 0.92 0.75 -1.65; O -0.45 -0.95 1.84; N 0.33 2.03 0.56; N -0.17 -1.78 -1.63; Si 0.28 2.37 -1.09; Si 2.51 -0.02 -1.22; Si 0.28 -0.47 -2.77; Si -1.85 -2.05 -1.23; N 3.00 -0.18 0.38; Si 0.02 0.14 3.03; O 1.52 0.51 2.61; N -2.67 -0.51 -1.44; N 1.44 -2.70 0.45; Si -0.78 2.65 1.71; Si 1.24 -2.77 -1.24; O -1.29 2.57 -1.59; O -0.94 1.42 2.81; Si -1.36 -2.34 1.91; O 2.39 -1.64 -1.63; N -2.01 -2.80 0.34"}}}, "+3": {"mean_from_its_crystal_eV": {"r²SCAN": 7.94, "r²SCAN+rVV10": 7.77, "PBEsol": 7.39}, "mean_from_the_free_atom_eV": {"r²SCAN": 2.53, "r²SCAN+rVV10": 1.99, "PBEsol": 0.72, "HSE06": 2.72, "DD-PBE0": 2.79}, "r²SCAN_lowest_sites": {"cell 1": {"from_its_crystal_eV": 8.22, "the_same_in_VASP_6.6.1_eV": 8.29, "charge_correction_in_that_eV": 2.29, "film's_bonds_changed": "none", "neighbours_Å": "N 2.03, N 2.06, N 2.19, N 2.24, N 2.31, O 2.66", "guest's_Bader_charge_e": 0.91, "cell's_moment_μB": 0, "lowest_empty_level": {"over_the_film's_valence_edge_eV": -0.86, "share_on_the_guest": 0.52}, "atoms_within_3.6_Å_of_the_guest_xyz": "N -0.79 1.24 1.40; N -1.91 -0.75 0.21; N 2.04 0.81 0.03; N -1.27 1.45 -1.13; N 0.47 -2.19 0.55; Si -2.03 -0.17 -1.47; O 1.15 0.06 -2.40; Si -1.30 -2.46 0.41; Si -2.30 0.29 1.61; N -1.06 -1.34 -2.29; Si 2.52 0.20 -1.50; Si -1.84 2.28 0.34; Si 0.51 2.19 2.14; Si 2.73 0.24 1.61; Si 1.95 2.53 -0.34; Si 2.41 -2.22 0.10; Si 0.44 -1.26 -3.04; N 2.53 -1.43 1.63; O 1.05 3.08 0.89; Si -0.41 2.53 -2.33; Si 1.22 -2.33 2.25; N 1.77 1.21 2.72; N 2.95 -1.38 -1.24; N 1.24 2.78 -1.86"}, "cell 2": {"from_its_crystal_eV": 7.21, "charge_correction_in_that_eV": 2.38, "film's_bonds_changed": "none", "neighbours_Å": "N 2.06, N 2.06, N 2.09, N 2.13, N 2.13, O 2.25, Si 2.45, Si 2.55", "guest's_Bader_charge_e": 0.96, "cell's_moment_μB": 0, "lowest_empty_level": {"over_the_film's_valence_edge_eV": -0.32, "share_on_the_guest": 0.53}, "atoms_within_3.6_Å_of_the_guest_xyz": "N 1.59 -0.36 1.26; N 0.76 1.92 0.06; N -0.47 -1.94 0.64; N -1.29 1.11 -1.28; N -0.68 1.16 1.66; O 0.17 -1.01 -2.01; Si 1.16 1.38 1.66; Si -1.18 2.24 0.28; Si -0.28 0.52 -2.55; Si 0.58 -1.60 2.06; Si -2.30 -1.72 0.53; O -3.10 -0.44 -0.03; N 1.25 1.38 -2.59; Si 1.50 2.51 -1.36; Si -3.00 0.93 -0.92; N -0.58 -1.00 3.19; Si 3.31 -0.48 0.59; Si -1.43 0.54 3.15; Si -0.76 -3.49 -0.13; O -2.86 2.14 0.18"}, "cell 3": {"from_its_crystal_eV": 8.37, "charge_correction_in_that_eV": 2.34, "film's_bonds_changed": {"broken": {"Si–N": 1}, "made": {"Si–O": 1}}, "neighbours_Å": "N 1.92, N 1.98, N 2.15, N 2.52, Si 2.74", "guest's_Bader_charge_e": 0.96, "cell's_moment_μB": 2.0, "guest's_Hirshfeld_moment_μB": 1.19, "highest_filled_level": {"over_the_film's_valence_edge_eV": -2.63, "share_on_the_guest": 0.28}, "lowest_empty_level": {"over_the_film's_valence_edge_eV": -1.47, "share_on_the_guest": 0.59}, "atoms_within_3.6_Å_of_the_guest_xyz": "N -1.90 -0.26 -0.14; N 0.61 -1.86 -0.32; N 0.15 1.17 1.80; N 1.10 2.18 -0.64; Si -0.52 2.30 -1.41; Si 0.61 -2.44 1.32; Si -2.12 -0.34 -1.87; O -1.48 2.48 -0.09; N -1.30 1.10 -2.39; Si 1.03 2.51 1.12; O -0.83 -2.12 1.95; Si 0.07 -2.43 -1.83; Si 0.81 -0.02 2.95; N 1.60 -1.48 2.38; Si -3.15 0.04 1.04; N -1.49 -1.89 -2.35; Si -1.32 1.43 2.94"}}}}, "doubts": ["Some of these results are doubtful; see the notes after them."], "notes_on_the_results": {"doubts": ["No lower charge than the stablest was tried.", "At charge −1 in cell 3, the guest binds to or undoes a flaw of the cell's own (N with 2 bonds), which may hold some of the charge, and may be rarer in a real film.", "At charge 0 in cell 3, the guest binds to or undoes a flaw of the cell's own (N with 2 bonds), which may hold some of the charge, and may be rarer in a real film.", "At charge 0, the cells' sites rank quite differently in PBEsol than in r²SCAN, so the mean there is probably too high, and its levels unsure.", "At charge +1 in cell 3, the guest binds to or undoes a flaw of the cell's own (N with 2 bonds), which may hold some of the charge, and may be rarer in a real film.", "At charge +1, the cells' sites rank quite differently in PBEsol than in r²SCAN, so the mean there is probably too high, and its levels unsure.", "At charge +2 in cell 2, the guest binds to or undoes a flaw of the cell's own (Si with 5 bonds), which may hold some of the charge, and may be rarer in a real film.", "At charge +2 in cell 3, the guest binds to or undoes a flaw of the cell's own (N with 2 bonds), which may hold some of the charge, and may be rarer in a real film.", "At charge +3 in cell 3, the guest binds to or undoes a flaw of the cell's own (N with 2 bonds), which may hold some of the charge, and may be rarer in a real film."]}, "run_times": ["relaxations with a learned potential, and not DFT, 30 runs (111 atoms): 4 to 24 s each on one shared H100.", "relaxations at each charge, in r²SCAN at the searches' cutoff, in our DFT code, 3 runs (111 atoms): 1,574 to 2,467 s each on 16 vCPUs (AMD EPYC, AMD EPYC 9R45, Intel Xeon 6975P-C).", "relaxations at each charge, in r²SCAN at the searches' cutoff, in our DFT code, 10 runs (111 atoms): 102 to 931 s each on 4 vCPUs (AMD EPYC 9755).", "single points in r²SCAN, then r²SCAN+rVV10, then PBEsol, with the search for lower states, in our DFT code, 18 runs (110 to 111 atoms): 54 to 652 s each on 8 vCPUs (AMD EPYC, AMD EPYC 9755, Intel Xeon).", "single points in HSE06, then DD-PBE0, with the search for lower states, in our DFT code, 3 runs (110 atoms): 12 to 15 s each on one H200.", "relaxations of the film with the guest taken out, in r²SCAN at the searches' cutoff, in our DFT code, 5 runs (110 atoms): 148 to 675 s each on 4 vCPUs (AMD EPYC 9755, Intel Xeon).", "single points in HSE06, then DD-PBE0, with the search for lower states, in our DFT code, 15 runs (111 atoms): 23 to 47 s each on one H100.", "single points in r²SCAN, with the search for lower states, in our DFT code, 3 runs (110 atoms): 38 to 69 s each on 8 vCPUs (AMD EPYC 9755).", "the free atom in r²SCAN, in our DFT code (1 atoms): 34 s on 8 vCPUs (AMD EPYC).", "the free atom in r²SCAN+rVV10, in our DFT code (1 atoms): 91 s on 8 vCPUs (Intel Xeon).", "the free atom in PBEsol, in our DFT code (1 atoms): 21 s on 8 vCPUs (AMD EPYC).", "the free atom in HSE06, in our DFT code (1 atoms): 59 s on 8 vCPUs (Intel Xeon).", "the free atom in DD-PBE0, in our DFT code (1 atoms): 105 s on 8 vCPUs (Intel Xeon).", "the guest's own crystal, relaxed in r²SCAN, in our DFT code (1 atoms): 12 s on 8 vCPUs (AMD EPYC).", "the guest's own crystal, relaxed in r²SCAN+rVV10, in our DFT code (1 atoms): 25 s on 8 vCPUs (Intel Xeon).", "the guest's own crystal, relaxed in PBEsol, in our DFT code (1 atoms): 13 s on 8 vCPUs (AMD EPYC)."]}